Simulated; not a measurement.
{"formula": "Cu3Mo2O8(OH)2", "space_group": "P2_1/c", "property": "electric field gradients and quadrupole couplings", "method": {"name": "r²SCAN+U (U = 3 eV on Cu and 2.7 eV on Mo)", "program": "dft", "known_error": "In our tests on 74 crystals, none a known magnet or with a U, 83 quadrupole couplings lay typically 10% from the measured ones, but small ones can be far off, and in four salts with nearly degenerate d orbitals Fe's Mössbauer splittings were mostly 1.6 to 3 times too large."}, "notes": ["The gradients are for atoms at rest. Vzz is the tensor's principal value of largest size. A coupling is the size of eQVzz/h, for the isotope's tabulated quadrupole moment Q (Stone, IAEA, INDC(NDS)-0833, 2021). A site's number counts its element's sites in the structure's order.", "The gradients are those of the magnetic state, whose order, uneven filling of the orbitals or slight distortion can give a site a gradient or an asymmetry that the structure's symmetry forbids. Where it makes a site's atoms differ, the largest is given. An NQR line leaves out the hyperfine field of that order, which would split it.", "Our tests had no ²H. Where water or a CH₃, NH₃ or NH₄ group turns, a measured coupling is an average, and can be far smaller.", "The remaining notes are on the crystal's structure and ground state.", "In our tests on ten oxides and oxychlorides of divalent Cu, the gap in r²SCAN with a U missed measured ones by 0.4 eV on average, and was from 1.0 too narrow to 0.4 too wide.", "r²SCAN+U can choose the wrong magnetic order, or give one to a crystal that really has none."], "caution": "The crystal's structure or ground state is in some doubt; see the notes after the results.", "structure": {"cell": {"a": 5.396, "b": 14.001, "c": 7.184, "beta": 129.43}, "sites": [["Cu", "2a", 0, 0, 0], ["Cu", "4e", 0.3787, 0.0935, 0.5179], ["Mo", "4e", 0.419, 0.6539, 0.3763], ["O", "4e", 0.039, 0.6295, 0.0892], ["O", "4e", 0.2088, 0.531, 0.8422], ["O", "4e", 0.2676, 0.113, 0.1229], ["O", "4e", 0.4418, 0.5907, 0.5966], ["O", "4e", 0.4554, 0.7231, 0.9376], ["H", "4e", 0.088, 0.5679, 0.8759]], "relaxed_in": "r²SCAN+U (U = 3 eV on Cu and 2.7 eV on Mo)", "starting_structure": "a measured one from the Crystallography Open Database"}, "values": {"sites": {"Cu1": {"Vzz_1e21_V_per_m2": -18.8, "asymmetry": 0.04, "Vzz_axis": "at 88° to its shortest bond (to O)", "isotope": "63Cu", "quadrupole_coupling_size_MHz": 100, "highest_NQR_line_MHz": 50.1}, "Cu2": {"Vzz_1e21_V_per_m2": -18.6, "asymmetry": 0.5, "Vzz_axis": "at 84° to its shortest bond (to O)", "isotope": "63Cu", "quadrupole_coupling_size_MHz": 99.1, "highest_NQR_line_MHz": 51.6}, "Mo": {"Vzz_1e21_V_per_m2": 3.9, "asymmetry": 0.75, "isotope": "95Mo", "quadrupole_coupling_size_MHz": 2.07, "highest_NQR_line_MHz": 0.571}, "O1": {"Vzz_1e21_V_per_m2": 4.54, "asymmetry": 0.74, "isotope": "17O", "quadrupole_coupling_size_MHz": 2.81, "highest_NQR_line_MHz": 0.775}, "O2": {"Vzz_1e21_V_per_m2": 8.31, "asymmetry": 0.25, "isotope": "17O", "quadrupole_coupling_size_MHz": 5.15, "highest_NQR_line_MHz": 1.53}, "O3": {"Vzz_1e21_V_per_m2": 4.23, "asymmetry": 0.25, "isotope": "17O", "quadrupole_coupling_size_MHz": 2.62, "highest_NQR_line_MHz": 0.775}, "O4": {"Vzz_1e21_V_per_m2": -2.47, "asymmetry": 0.6, "isotope": "17O", "quadrupole_coupling_size_MHz": 1.53, "highest_NQR_line_MHz": 0.432}, "O5": {"Vzz_1e21_V_per_m2": 4.54, "asymmetry": 0.08, "isotope": "17O", "quadrupole_coupling_size_MHz": 2.81, "highest_NQR_line_MHz": 0.841}, "H": {"Vzz_1e21_V_per_m2": 3.71, "asymmetry": 0.01, "isotope": "2H", "quadrupole_coupling_size_MHz": 0.256, "highest_NQR_line_MHz": 0.193}}}, "ground_state": {"method": "r²SCAN+U", "program": "dft", "energy_above_hull_meV_per_atom": 0, "magnetic_order": "ferrimagnetic", "kind_of_order_is_decided_in_this_method": false}, "notes_on_the_results": {"notes": ["By Löwdin's projections, Cu1's d orbitals hold 9.22 electrons, and dxy + dx²−y² − (dxz + dyz)/2 − dz² is −0.69, with z along the axis of Vzz; Cu2's d orbitals hold 9.22 electrons, and dxy + dx²−y² − (dxz + dyz)/2 − dz² is −0.68, with z along the axis of Vzz. These counts move charge from anions to cations, so they compare only between sites with like neighbours, and to about 0.03 electron. A positive imbalance makes Vzz more positive, but uneven p orbitals, which aren't counted, often outweigh it.", "The remaining notes are on the crystal's structure and ground state.", "The magnetic order is undecided, since the lowest states are too close to rank with confidence.", "The gap depends on the order: in r²SCAN+U and on the same k-points, another state, with opposed spins and no net moment, has a gap that is 0.05 eV wider.", "The electrons with a U may settle in several states, and this is the lowest that a search found in this cell."]}, "run_times": {"this_property": ["r²SCAN+U single point with electric field gradients (34 atoms, 96 k-points, spin-polarised): 85 s on 16 vCPUs (AMD EPYC).", "r²SCAN+U single point (34 atoms, 96 k-points, spin-polarised): 1.7 min on 16 vCPUs (AMD EPYC).", "Together these used 50 vCPU-minutes."]}}